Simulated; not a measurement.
{"formula": "CaPd5Si", "space_group": "P4/mmm", "property": "optical response and colour of a metal", "method": {"name": "r²SCAN", "program": "dft", "known_error": "In our tests on 21 metals, its reflectance near 633 nm missed the measured one by 4 percentage points in the median, but by 19 to 28 in copper, TiN and AuAl₂, and in an earlier test by 38 in VN."}, "notes": ["The spectrum is that of independent particles, without local fields or spin–orbit coupling. The free electrons' damping isn't calculated, but taken as 0.1 eV. The transitions between bands are smeared by 0.1 eV, and their lifetimes, which would smooth peaks and dips, are left out.", "A reflectance is a flat surface's at normal incidence, and the colour is that of its mirror reflection in daylight. They and ε are means over polarisations. The film is free-standing and has that mean ε, and the sunlight is AM1.5G. The sphere is far smaller than the wavelength, and a value for a range is a mean over photon energy.", "The lowest plasmon is taken as the first energy at which ε₁ rises through zero with an ε₂ under 2, or under 5 if that zero is sharp. The strongest peak of energy loss can lie far higher. Over 8 eV ε₁ often grazes zero, so the plasmon can be many eV wide, and another zero could have counted. Its energy hasn't been tested against measurement."], "values": {"unscreened_plasma_energy_of_free_electrons_eV": 4.09, "least_unscreened_plasma_energy_over_polarisations_eV": 4.0, "polarisation_of_plasmon_and_onset": "none, as they are those of the mean ε", "lowest_plasmon_eV": 8.55, "interband_onset_eV": 0.31, "reflectance_percent": {"450 nm": 51, "550 nm": 53, "633 nm": 53, "650 nm": 53}, "permittivity_at_633_nm": {"ε1": 2.5, "ε2": 21}, "interband_ε2": {"0.5 eV": 11, "0.75 eV": 25, "1 eV": 27, "1.25 eV": 25, "1.5 eV": 21, "2 eV": 21, "3 eV": 12, "5 eV": 7.2}, "colour_CIELAB": {"L*": 78, "a*": 0, "b*": 2, "C*": 2}, "sunlight_absorbed_by_an_opaque_piece_percent": 46, "daylight_through_a_10_nm_film_percent": 24, "width_of_hyperbolic_range_eV": 0.0, "absorption_of_a_small_sphere_in_water_um2_per_um3": {"400 to 700 nm": 16, "700 to 1350 nm": 5.3}, "mean_interband_ε2_from_800_to_2500_nm": 24}, "structure": {"cell": {"a": 4.001, "c": 7.124}, "sites": [["Ca", "1a", 0, 0, 0], ["Pd", "1c", 0.5, 0.5, 0], ["Pd", "4i", 0, 0.5, 0.304], ["Si", "1d", 0.5, 0.5, 0.5]], "relaxed_in": "r²SCAN", "starting_structure": "a calculated one from the Alexandria database"}, "ground_state": {"method": "r²SCAN", "program": "dft", "energy_above_hull_meV_per_atom": 47, "magnetic_order": "none"}, "notes_on_the_results": {"notes": ["The free electrons' plasma energy is 4.09 eV (4.0 across c and 4.3 along c). The mean ε₁ first rises through zero at 0.65 eV, but with an ε₂ of 26 that is too damped to count as a plasmon. The lowest zero that is sharp, or has little loss, is the plasmon at 8.55 eV.", "Up to 8 eV, the mean ε₂ of the transitions between bands has a local peak of 28 at 0.9 eV. It first reaches 1 at 0.31 eV. A clear window, in which it stays under 1 just above the plasmon, is looked for only where the plasmon lies under 5 eV.", "At 633 nm, by axis, ε is 4.5 + 24i across c and −1.4 + 15i along c. Depending on the polarisation, it reflects 54% across c and 51% along c, a contrast of 3 points.", "The absorption of a small sphere of it in water has no strong, clear peak between 0.5 and 5 eV, but rises to 55 μm² per μm³ by 5 eV. The sphere's plasmon needs ε₁ near −3.5 and a small ε₂.", "From 1.22 eV to 2.15 eV, ε₁ is negative for one polarisation and positive for another, and that is the widest of several such stretches. But to count as hyperbolic it has to be larger in size than ε₂ in both, and no such range is 0.05 eV wide. Within that stretch it comes nearest at 1.56 eV, where ε is 7.9 + 20i across c and −6.0 + 21i along c."]}, "run_times": {"this_property": ["r²SCAN single point with independent-particle optics (7 atoms, 512 k-points, 118 bands, k·p interpolation between the k-points): 76 s on 4 vCPUs (AMD EPYC)."]}}